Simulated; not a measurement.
{"formula": "YMg2Zn9", "space_group": "R-3m", "property": "Bader charges", "method": {"name": "r²SCAN, with Bader's analysis of the density", "program": "our DFT code", "known_error": "In our tests on over 100 crystals, our DFT code's and VASP's mean charges of an element differed by 0.01 e in the median, and by about 0.3 e at most, in perchlorates, where our DFT code's match a calculation with all the electrons."}, "notes": ["Sites are numbered by element in the order of the structure's list, and are given only where an element's atoms differ by 0.05 e or more.", "A Bader charge is not an oxidation state: in a salt it's usually smaller, and in an alloy it also counts how the atoms share the space.", "Our own script averages the atoms' charges, and gives any maximum of the density on a bond between two like atoms of a non-metal or metalloid to those atoms.", "Electrons between the atoms, as in an electride, count as an atom's unless the density has a maximum there."], "structure": {"cell": {"a": 5.207, "c": 24.955}, "sites": [["Y", "3a", 0, 0, 0], ["Mg", "6c", 0, 0, 0.1414], ["Zn", "3b", 0, 0, 0.5], ["Zn", "6c", 0, 0, 0.3333], ["Zn", "18h", 0.1645, 0.8355, 0.2485]], "relaxed_in": "r²SCAN", "starting_structure": "a calculated one from the Alexandria database"}, "values": {"mean_charges_e": {"Y": 1.6, "Mg": 1.56, "Zn": -0.52}, "charges_of_unlike_sites_e": {"Zn1": -0.65, "Zn2": -0.32, "Zn3": -0.57}, "mean_basin_volumes_Å3": {"Y": 16.4, "Mg": 6.7, "Zn": 18.4}}, "ground_state": {"method": "r²SCAN", "program": "our DFT code", "energy_above_hull_meV_per_atom": 11, "magnetic_order": "none"}, "run_times": {"this_property": ["Our DFT code, r²SCAN single point with Bader charges (12 atoms, 500 k-points): 29 s on 4 vCPUs (AMD EPYC)."]}}